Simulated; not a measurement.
{"formula": "NiF2", "space_group": "Pa-3", "property": "magnetic ground state among collinear orders", "method": {"name": "r²SCAN+U (U = 2.4 eV on Ni)", "program": "dft", "known_error": "On oxides and halides with a U in our tests, it told rightly whether a magnet has a net moment or is an antiferromagnet in 158 of 184, missed measured ordered moments by 0.3 μB on average, and gave an order to 10 of 11 that really have none. Its competing phases and elements may have used any of our builds. Put on one zero, their energies agreed within 0.13 meV per atom in nine of ten, but about one magnetic run in fifty ended in another state."}, "notes": ["The moments are spins alone, and a site's is that within a sphere whose radius is about 0.4 of its atom's shortest bond.", "In our tests on five chlorides and bromides, the gap in r²SCAN with a U was up to 1.5 eV too narrow. We have tested no fluoride, whose gap may be several eV too narrow."], "caution": "Some of these results are doubtful; see the notes after them.", "values": {"magnetic_order": "antiferromagnetic", "kind_of_order_is_decided_in_this_method": true, "net_moment_μB_per_formula_unit": 0.0, "site_moments_μB": {"Ni": [1.76, -1.76]}, "list_of_orders": [{"order": "the ground state's order (spins opposed in 2/3 of the Ni–Ni pairs at 3.51 Å and none at 4.96 Å)", "energy_meV_per_magnetic_atom": -10.5}, {"order": "spins opposed in 2/3 of the Ni–Ni pairs at 3.51 Å and 1/3 at 4.96 Å", "energy_meV_per_magnetic_atom": -10.3}, {"order": "spins opposed in half of the Ni–Ni pairs at 3.51 Å and none at 4.96 Å", "energy_meV_per_magnetic_atom": -7.8}, {"order": "spins opposed in half of the Ni–Ni pairs at 3.51 Å and all at 4.96 Å", "energy_meV_per_magnetic_atom": -7.8}, {"order": "parallel spins", "energy_meV_per_magnetic_atom": 0}]}, "structure": {"cell": {"a": 4.956}, "sites": [["Ni", "4a", 0, 0, 0], ["F", "8c", 0.3442, 0.3442, 0.3442]], "relaxed_in": "r²SCAN+U (U = 2.4 eV on Ni)", "starting_structure": "a calculated one from the Alexandria database"}, "ground_state": {"method": "r²SCAN+U", "program": "dft", "energy_above_hull_meV_per_atom": 41}, "notes_on_the_results": {"notes": ["By their coarse meshes of k-points, the list's energies can be several meV off.", "The crystal lies 41 meV per atom above another structure of this formula, a measured one (COD 2100985) in space group P4_2/mnm.", "Spins are opposed in 2/3 of the Ni–Ni pairs at 3.50 Å and in none at 4.96 Å. The spins form alternating (100) layers, 2.5 Å apart.", "This is the lowest state found from eight collinear starts. The list's distances and energies, per Ni, are from rougher runs with fewer k-points, on the structure relaxed from parallel spins. With the two compared states relaxed and with the full k-points, this state lies 10.6 meV per Ni below parallel spins. The list leaves out further states, from −7.7 up."]}}